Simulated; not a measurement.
{"formula": "Pd2HfGa", "space_group": "Fm-3m", "property": "relaxed structure and ground state", "method": {"name": "r²SCANh", "program": "dft", "in_general": "The crystal is relaxed with density functional theory in a plane-wave PAW code, using r²SCANh, a hybrid of r²SCAN with a tenth of exact exchange, with spin. DFT starts from a learned potential's guess (PET-MAD or PET-OMat) where that lies near the starting structure, and from the starting structure too where the guess goes far. A few collinear magnetic orders are tried wherever a moment survives, and the relaxation keeps the starting symmetry unless such an order lowers it. All this is at 0 K, for perfectly ordered crystals, without zero-point energy, spin–orbit coupling, a Hubbard U or long-range dispersion forces. Here r²SCAN relaxes each crystal first and searches its magnetic orders. r²SCANh then relaxes it again on a coarser k-mesh, and its energy is corrected to the usual mesh by the change that r²SCAN shows between the two. That leaves an error of about 2 meV per atom in an insulator, and up to 20 in a metal. Where both functionals give a crystal no moments and a gap of over 0.15 eV, and r²SCAN shows that the coarser mesh displaces its structure, that is corrected in the same way."}, "notes": ["r²SCANh began from r²SCAN's result, and ran on a coarser k-mesh. Its energy is corrected to the usual mesh by the change that r²SCAN shows between the two, which in a metal leaves it uncertain by 5 to 20 meV per atom."], "structure": {"cell": {"a": 6.366}, "sites": [["Pd", "8c", 0.25, 0.25, 0.25], ["Hf", "4a", 0, 0, 0], ["Ga", "4b", 0.5, 0.5, 0.5]], "relaxed_in": "r²SCANh", "starting_structure": "a calculated one from the Alexandria database", "before_relaxation": {"space_group": "Fm-3m", "cell": {"a": 6.421}, "sites": [["Pd", "8c", 0.25, 0.25, 0.25], ["Hf", "4a", 0, 0, 0], ["Ga", "4b", 0.5, 0.5, 0.5]]}}, "values": {"volume_Å3_per_atom": 16.12, "density_g_per_cm3": 11.87, "formation_energy_eV_per_atom": -0.804, "band_gap_eV": 0.0, "magnetic_order": "none"}, "notes_on_the_results": {"notes": ["Relaxed Pd₂HfGa: space group Fm-3m, 4 atoms in the primitive cell, 16.12 Å³ per atom, 11.87 g/cm³", "Neighbours: Pd has 4 Ga at 2.76 Å, 4 Hf at 2.76 Å and 6 Pd at 3.18 Å. Hf has 8 Pd at 2.76 Å and 6 Ga at 3.18 Å. Ga has 8 Pd at 2.76 Å and 6 Hf at 3.18 Å.", "Formation energy: −0.804 eV per atom, from fcc Pd (space group Fm-3m, ferromagnetic in the lowest state that our search found in r²SCANh, unlike the real metal), hcp Hf (space group P6_3/mmc) and α-Ga (space group Cmce).", "Magnetism: no moments. No lower state with moments came from a search in r²SCAN, or from a start with high spins in r²SCANh.", "r²SCAN had relaxed the crystal to 16.20 Å³ per atom.", "Band gap (r²SCANh): none, so it is a metal."]}, "run_times": {"this_calculation": ["The learned potential PET-MAD, first guess at the structure, which DFT may not use (4 atoms): 13 s on 4 vCPUs (Intel Xeon).", "r²SCAN single point, 6 runs (4 atoms): from 5 s (8×8×8 k-mesh, spin-polarised, light settings) to 8 s (15×15×15 k-mesh) on 4 vCPUs (Intel Xeon), summing to 38 s.", "r²SCAN relaxation, 2 runs (4 atoms, 4 steps): 8 s (8×8×8 k-mesh) and 17 s (15×15×15 k-mesh) on 4 vCPUs (Intel Xeon).", "r²SCANh single point, 3 runs (4 atoms, 7×7×7 k-mesh): from 39 s to 1.9 min (both of those: spin-polarised) on 16 vCPUs, summing to 3.5 min.", "r²SCANh relaxation (4 atoms, 7×7×7 k-mesh, 4 steps): 99 s on 16 vCPUs (Intel Xeon).", "Together these used 87 vCPU-minutes."]}}